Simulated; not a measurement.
{"formula": "TiNi14Al", "space_group": "P4/mmm", "property": "magnetic ground state among collinear orders", "method": {"name": "r²SCAN", "program": "dft", "known_error": "On metals of V to Ni other than oxides and halides in our tests, it told rightly whether a magnet has a net moment or is an antiferromagnet in 82 of 96, made strong magnets' net moments 14% too large on average, and gave moments to 13 of 22 that have no magnetic order. Its competing phases and elements may have used any of our builds. Put on one zero, their energies agreed within 0.13 meV per atom in nine of ten, but about one magnetic run in fifty ended in another state."}, "notes": ["The moments are spins alone, and a site's is that within a sphere whose radius is about 0.4 of its atom's shortest bond.", "A label such as Ni1 counts that element's sites, in the structure's order.", "Moments that are too large can reverse the polarisation's sign, as they do in iron.", "In our tests r²SCAN made most magnetic metals' net moments too large, a few by over half. A weak moment can be several times too large, and even a large one may not be real."], "caution": "Some of these results are doubtful; see the notes after them.", "structure": {"cell": {"a": 4.967, "c": 7.054}, "sites": [["Ti", "1a", 0, 0, 0], ["Ni", "1b", 0, 0, 0.5], ["Ni", "1d", 0.5, 0.5, 0.5], ["Ni", "2e", 0, 0.5, 0.5], ["Ni", "2f", 0, 0.5, 0], ["Ni", "8r", 0.2508, 0.2508, 0.256], ["Al", "1c", 0.5, 0.5, 0]], "relaxed_in": "r²SCAN", "starting_structure": "a calculated one from the Alexandria database"}, "values": {"magnetic_order": "ferromagnetic", "kind_of_order_is_decided_in_this_method": true, "net_moment_μB_per_formula_unit": 7.19, "magnetisation_T": 0.48, "site_moments_μB": {"Ti": -0.22, "Ni1": 0.96, "Ni2": 0.83, "Ni3": 0.75, "Ni4": 0.3, "Ni5": 0.55, "Al": -0.03}, "spin_polarisation_at_fermi_level_percent": -76, "list_of_orders": [{"order": "parallel spins", "energy_meV_per_magnetic_atom": 0}, {"order": "spins opposed in none of the Ni2–Ni5 pairs at 2.45 Å and all of the Ni5–Ni5 pairs at 3.61 Å", "energy_meV_per_magnetic_atom": 6.2}, {"order": "spins opposed in 1/4 of the Ni2–Ni5 pairs at 2.45 Å and none of the Ni5–Ni5 pairs at 3.61 Å (0.2 to 0.8 μB on Ni)", "energy_meV_per_magnetic_atom": 50}]}, "ground_state": {"method": "r²SCAN", "program": "dft", "energy_above_hull_meV_per_atom": 40}, "notes_on_the_results": {"notes": ["By their coarse meshes of k-points, the list's energies can be several meV off.", "The polarisation is averaged over about 0.1 eV, and is negative since it favours the minority spin.", "This is the lowest state found from 21 collinear starts. The list's distances and energies, per magnetic atom, are from rougher runs with fewer k-points, on the structure relaxed from parallel spins. With the two compared states relaxed and with the full k-points, the best other state lies 6.1 meV per magnetic atom higher. The list leaves out the state without moments, which lies at +57. The atoms that count as magnetic here are 6/7 of the Ni."]}}